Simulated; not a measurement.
{"formula": "Ba(IO3)2·H2O", "space_group": "C2/c", "property": "the elastic constants, and the bulk, shear and Young's moduli", "method": {"name": "small strains, starting from the crystal as relaxed in vdW-DF2", "program": "VASP 6.6.1", "run_in": "vdW-DF2", "as_run": ["VASP strained the relaxed crystal, in vdW-DF2."], "in_general": "The cell is strained slightly along each independent direction, its atoms are relaxed, and the elastic constants are read from the stresses, in the ground state's own method and magnetic order. The moduli are Hill's means for a dense polycrystal at 0 K. They say how a perfect crystal gives at first, and nothing of when it yields or breaks. Our DFT code, VASP or ABINIT gives the forces and stresses, and our own scripts fit the constants to them. Outside our DFT code they also relax the atoms, and they correct VASP's stress for its cutoff."}, "notes": ["VASP strained the relaxed crystal, in vdW-DF2."], "caution": "Some of these results are doubtful; see the notes after them.", "structure": {"cell": {"a": 13.575, "b": 8.234, "c": 9.213, "beta": 131.18}, "sites": [["Ba", "4e", 0, 0.1422, 0.25], ["H", "8f", 0.0325, 0.2605, 0.8608], ["I", "8f", 0.1879, 0.4671, 0.6975], ["O", "4e", 0, 0.8079, 0.25], ["O", "8f", 0.0889, 0.3418, 0.0936], ["O", "8f", 0.145, 0.0501, 0.6325], ["O", "8f", 0.1851, 0.4077, 0.5005]], "relaxed_in": "vdW-DF2", "starting_structure": "a measured one from the Crystallography Open Database"}, "values": {"bulk_modulus_in_GPa": null, "shear_modulus_in_GPa": null, "Young's_modulus_in_GPa": null}, "notes_on_the_results": {"notes": ["Stiffness: a strain of about 1% moves atoms by up to 0.38 Å, too far for the stresses to be taken as linear in it, so there are no reliable elastic constants. The crystal is very soft along that motion, or unstable. Atoms of the site O1 move furthest, one of them roughly along [101], under the strain ε₂ = −1%, ε₄ = +1.5% (x along a and y in the plane of a and b).", "A linear fit to the stresses all the same gives, in GPa, C₁₁ = 49.5, C₁₂ = 19.2, C₁₃ = 19.3, C₂₂ = 41.4, C₂₃ = 24.7, C₃₃ = 81.9, C₄₄ = 6.7, C₅₅ = 10.4, C₆₆ = −5.7, C₁₅ = 1.6, C₂₅ = −3.6, C₃₅ = 2.1, C₄₆ = 11.0 (atoms relaxed under strains of about 1%, x along a and y in the plane of a and b). By those the crystal would be mechanically unstable. These numbers may be far off, and don't count as results."]}, "run_times": {"this_calculation": ["The learned potential PET-OMat, finite-difference Hessian to precondition DFT's relaxation, 8 runs (24 atoms): 18 to 21 s each on 4 vCPUs (AMD EPYC), summing to 2.5 min.", "VASP, vdW-DF2 relaxation in a fixed cell for the elastic constants, 8 runs (24 atoms, 60 k-points): from 6.2 min (3 steps) to 86 min (24 steps) on 32 vCPUs (AMD EPYC), summing to 5.0 h.", "Together these used 159 vCPU-hours."]}}